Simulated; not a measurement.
{"series": "Core levels after adsorption of Si2H6 on hydroxylated crystalline oxides", "what_changes": "the oxide", "about": "These values are gathered from the members' own records, and the series may have further members that aren't given here. A pair of members is compared in the methods that have both. The methods disagree on it if two put it in opposite orders, each by more than any stated margin, and it's otherwise too close to tell if one is within that margin. Signs are counted likewise. A percentage is null where the mean size is within the margin. Agreement between methods doesn't show that they're right.", "quantities": [{"quantity": "Si 2p3/2 binding energy from the clean face's vacuum level, in eV", "methods_and_checks": ["Plane-wave PAW DFT in VASP 6.6.1, as the difference of total energies with and without a core hole, corrected on a surface for the hole's periodic images. Each functional takes the same structure, which r²SCAN+rVV10 in our DFT code relaxed, mostly from a learned potential's proposal. Each element's binding energies are tied to one measured line, so the functionals' agreement on their size shows little, and it's their changes between members that test them. The runs have a frozen core, and on our test molecules r²SCAN's 2p shifts of Al, Si, P and S were on average 6 to 7% larger than all-electron PySCF's, by up to 0.6 eV, and some metals' were off by as large a share or more. A small shift whose initial- and final-state parts nearly cancel can be off by a larger one. A member with unlike atoms of an element gives the sort that its note names. Unless the quantity names an element, that atom can be of another element from one member to the next, as the one that binds comes first. Outside metals each face has its own zero, its vacuum level, so a change of binding energy between faces includes that of their potentials, and spectra wouldn't show it as it stands. Members can differ in their site and coverage, and their own records have the known errors."], "members": [{"member": "hydroxylated wurtzite ZnO(0001), with 5.6 bridging OH per nm²", "note": "2p3/2 of Si in Si2H6, bonded to 3 H and Si, and to O of the surface; its own record has a doubt; its sort is unchecked against measurements", "r²SCAN": 104.19, "HSE06": 104.3, "PBEsol": 104.1}, {"member": "hydroxylated monoclinic ZrO₂(-111), with 4.5 bridging OH per nm²", "note": "2p3/2 of Si in Si2H6, bonded to 3 H and Si, and to 2 O of the surface; its sort is unchecked against measurements", "r²SCAN": 104.96, "HSE06": 105.05, "PBEsol": 104.93}, {"member": "hydroxylated monoclinic HfO₂(-111), with 2.3 terminal OH and 2.3 bridging OH per nm²", "note": "2p3/2 of Si in Si2H6, bonded to 3 H and Si, and to O of the surface; its sort is unchecked against measurements", "r²SCAN": 105.72, "HSE06": 105.82, "PBEsol": 105.67}], "agreement": {"margin": 0.1, "all methods": {"on_each_member's_sign": {"agree": 3, "disagree": 0}, "on_each_pair's_order": {"agree": 3, "disagree": 0}}, "HSE06 against r²SCAN": {"on_each_member's_sign": {"agree": 3, "disagree": 0}, "on_each_pair's_order": {"agree": 3, "disagree": 0}, "mean_difference": 0.1, "mean_absolute_difference_as_percent_of_the_mean_size": 0.1, "mean_absolute_difference_in_changes_between_members_as_percent_of_their_mean_size": 1.3}, "PBEsol against r²SCAN": {"on_each_member's_sign": {"agree": 3, "disagree": 0}, "on_each_pair's_order": {"agree": 3, "disagree": 0}, "mean_difference": -0.0567, "mean_absolute_difference_as_percent_of_the_mean_size": 0.1, "mean_absolute_difference_in_changes_between_members_as_percent_of_their_mean_size": 3.9}}}, {"quantity": "shift from free Si2H6's Si bonded to 3 H and Si, in eV", "methods_and_checks": ["Plane-wave PAW DFT in VASP 6.6.1, as the difference of total energies with and without a core hole, corrected on a surface for the hole's periodic images. Each functional takes the same structure, which r²SCAN+rVV10 in our DFT code relaxed, mostly from a learned potential's proposal. Each element's binding energies are tied to one measured line, so the functionals' agreement on their size shows little, and it's their changes between members that test them. The runs have a frozen core, and on our test molecules r²SCAN's 2p shifts of Al, Si, P and S were on average 6 to 7% larger than all-electron PySCF's, by up to 0.6 eV, and some metals' were off by as large a share or more. A small shift whose initial- and final-state parts nearly cancel can be off by a larger one. A member with unlike atoms of an element gives the sort that its note names. Unless the quantity names an element, that atom can be of another element from one member to the next, as the one that binds comes first. Outside metals each face has its own zero, its vacuum level, so a change of binding energy between faces includes that of their potentials, and spectra wouldn't show it as it stands. Members can differ in their site and coverage, and their own records have the known errors."], "members": [{"member": "hydroxylated wurtzite ZnO(0001), with 5.6 bridging OH per nm²", "note": "2p3/2 of Si in Si2H6, bonded to 3 H and Si, and to O of the surface; counted from free Si2H6's Si bonded to 3 H and Si; its own record has a doubt; its sort is unchecked against measurements", "r²SCAN": -2.39, "HSE06": -2.29, "PBEsol": -2.52}, {"member": "hydroxylated monoclinic ZrO₂(-111), with 4.5 bridging OH per nm²", "note": "2p3/2 of Si in Si2H6, bonded to 3 H and Si, and to 2 O of the surface; counted from free Si2H6's Si bonded to 3 H and Si; its sort is unchecked against measurements", "r²SCAN": -1.62, "HSE06": -1.55, "PBEsol": -1.69}, {"member": "hydroxylated monoclinic HfO₂(-111), with 2.3 terminal OH and 2.3 bridging OH per nm²", "note": "2p3/2 of Si in Si2H6, bonded to 3 H and Si, and to O of the surface; counted from free Si2H6's Si bonded to 3 H and Si; its sort is unchecked against measurements", "r²SCAN": -0.86, "HSE06": -0.78, "PBEsol": -0.95}], "agreement": {"margin": 0.1, "all methods": {"on_each_member's_sign": {"agree": 3, "disagree": 0}, "on_each_pair's_order": {"agree": 3, "disagree": 0}}, "HSE06 against r²SCAN": {"on_each_member's_sign": {"agree": 3, "disagree": 0}, "on_each_pair's_order": {"agree": 3, "disagree": 0}, "mean_difference": 0.0833, "mean_absolute_difference_as_percent_of_the_mean_size": 5.1, "mean_absolute_difference_in_changes_between_members_as_percent_of_their_mean_size": 2.0}, "PBEsol against r²SCAN": {"on_each_member's_sign": {"agree": 3, "disagree": 0}, "on_each_pair's_order": {"agree": 3, "disagree": 0}, "mean_difference": -0.0967, "mean_absolute_difference_as_percent_of_the_mean_size": 6.0, "mean_absolute_difference_in_changes_between_members_as_percent_of_their_mean_size": 3.9}}}, {"quantity": "shift from the substrate's own line, of a surface atom that the species has changed, in eV", "methods_and_checks": ["Plane-wave PAW DFT in VASP 6.6.1, as the difference of total energies with and without a core hole, corrected on a surface for the hole's periodic images. Each functional takes the same structure, which r²SCAN+rVV10 in our DFT code relaxed, mostly from a learned potential's proposal. Each element's binding energies are tied to one measured line, so the functionals' agreement on their size shows little, and it's their changes between members that test them. The runs have a frozen core, and on our test molecules r²SCAN's 2p shifts of Al, Si, P and S were on average 6 to 7% larger than all-electron PySCF's, by up to 0.6 eV, and some metals' were off by as large a share or more. A small shift whose initial- and final-state parts nearly cancel can be off by a larger one. A member with unlike atoms of an element gives the sort that its note names. Unless the quantity names an element, that atom can be of another element from one member to the next, as the one that binds comes first. Outside metals each face has its own zero, its vacuum level, so a change of binding energy between faces includes that of their potentials, and spectra wouldn't show it as it stands. Members can differ in their site and coverage, and their own records have the known errors."], "members": [{"member": "hydroxylated wurtzite ZnO(0001), with 5.6 bridging OH per nm²", "note": "1s of surface O bonded to H and Zn, and to Si of the species; its own record has a doubt; its sort is unchecked against measurements. Its polar slab has a field that, by a PBEsol test of one ending, lowers the top's lines against the substrate's own by roughly 0.2 eV, which can be most of a shift.", "r²SCAN": 1.47, "HSE06": 1.56, "PBEsol": 1.25}, {"member": "hydroxylated monoclinic ZrO₂(-111), with 4.5 bridging OH per nm²", "note": "1s of surface O bonded to H and Zr, and to Si of the species; its sort is unchecked against measurements", "r²SCAN": 1.96, "HSE06": 1.95, "PBEsol": 1.81}, {"member": "hydroxylated monoclinic HfO₂(-111), with 2.3 terminal OH and 2.3 bridging OH per nm²", "note": "1s of surface O bonded to 3 Hf, and to Si of the species; its sort is unchecked against measurements", "r²SCAN": 0.84, "HSE06": 0.84, "PBEsol": 0.77}], "agreement": {"margin": 0.1, "all methods": {"on_each_member's_sign": {"agree": 3, "disagree": 0}, "on_each_pair's_order": {"agree": 3, "disagree": 0}}, "HSE06 against r²SCAN": {"on_each_member's_sign": {"agree": 3, "disagree": 0}, "on_each_pair's_order": {"agree": 3, "disagree": 0}, "mean_difference": 0.0267, "mean_absolute_difference_as_percent_of_the_mean_size": 2.3, "mean_absolute_difference_in_changes_between_members_as_percent_of_their_mean_size": 8.9}, "PBEsol against r²SCAN": {"on_each_member's_sign": {"agree": 3, "disagree": 0}, "on_each_pair's_order": {"agree": 3, "disagree": 0}, "mean_difference": -0.147, "mean_absolute_difference_as_percent_of_the_mean_size": 10.3, "mean_absolute_difference_in_changes_between_members_as_percent_of_their_mean_size": 13.4}}}]}